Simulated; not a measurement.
{"material": "amorphous B₀.₈Ge₀.₂O₁.₆ on 4H-SiC", "family": "amorphous insulators on GaN and silicon carbide", "design": {"channel": "4H-SiC", "host": "B", "guest": "Ge", "share": 0.2, "nitrogen": 0}, "what": "one periodic stack of amorphous B₀.₈Ge₀.₂O₁.₆ and 4H-SiC(0001), with two interfaces", "formula": "B36C120Ge9H24O84Si120", "method": "Quenched from the melt with the learned potential PET-MAD, and partly relaxed in r²SCAN with the channel's inner planes held. The barriers use this stack's line-up, HSE06 edges for the channel, and dielectric-dependent PBE0 edges for the vibrating glass. The channel is two mirrored halves, whose backs are capped with hydrogen and face each other across a gap.", "check_against_measurements": {"summary": "Barriers for holes were compared with 18 photoemission values from three groups, mostly of simple oxides on GaN. A change of insulator within one group's values was 0.63 eV off, against 1.03 eV for predicting no change, but among the metal oxides alone it was hardly better than predicting no change. Barriers for electrons failed the same check (1.6 eV off, no better than no change), and oxynitrides, the interface's own dipole and the other properties are unchecked.", "properties": {"barrier for holes": {"bar": "missed, with an error in a change of 0.63 eV, where 0.5 was allowed and predicting no change gives 1.03", "least_change_taken_as_resolved": "0.65 eV"}}, "failed": {"barrier for electrons": "an error in a change of 1.63 eV, against a bar of 0.50 and 1.60 for predicting no change"}}, "known_limit": "Against 12 measured cases on GaN and SiC, ten of this method's conduction edges were within about 0.8 eV, as often high as low. MgO's was about 3 eV too low, and that of an oxide of Al and Ti 1.5 eV too high. So a change in the barrier for electrons between insulators was no better than predicting none.", "caveats": ["By our own rule, a cell is partly crystallised if its cations' strongest Bragg peak is over half a perfect crystal's. Glassy ones have 0.15 to 0.4 of it, and some lie between.", "The hybrid's gaps of these glasses can miss those of real films by about 2 eV either way. Silica's is 9.9 eV against a measured 8.9 (Afanas'ev and Stesmans, 2000), and MgO's barriers on GaN are 2.3 eV for holes and 0.1 for electrons, against a measured 1.2 and 2.8 (Supardan and colleagues, 2019)."], "quench_ps": 13.8, "partly_crystallised": false, "strongest_bragg_peak_of_the_cations": 0.15, "barriers_ev": {"electrons": 2.542, "holes": 3.77}, "r2scan_gap_at_one_k_point_ev": 2.956, "largest_force_left_ev_angstrom": 0.082, "structure_from_learned_potential": {"lattice_angstrom": [[9.228, 5.328, 0.0], [-9.228, 5.328, 0.0], [0.0, 0.0, 47.168]], "sites_fractional": [["Si", 0.0006, 0.5043, 0.5815], ["Si", 0.1649, 0.8315, 0.5814], ["Si", 0.0031, 0.0012, 0.58], ["Si", 0.1661, 0.3392, 0.5809], ["Si", 0.3361, 0.6699, 0.5803], ["Si", 0.324, 0.1659, 0.5831], ["Si", 0.4999, 0.5039, 0.5806], ["Si", 0.6718, 0.8337, 0.5808], ["Si", 0.5035, 0.0048, 0.58], ["Si", 0.6676, 0.3308, 0.5798], ["Si", 0.8279, 0.6583, 0.5807], ["Si", 0.8309, 0.1682, 0.5801], ["C", 0.1694, 0.6686, 0.5676], ["C", 0.3322, 0.0021, 0.5691], ["C", 0.1656, 0.1711, 0.5672], ["C", 0.3333, 0.5022, 0.5672], ["C", 0.5038, 0.8362, 0.5682], ["C", 0.4971, 0.3326, 0.5699], ["C", 0.6665, 0.6667, 0.5669], ["C", 0.8355, 0.0017, 0.5682], ["C", 0.6666, 0.1668, 0.5651], ["C", 0.8326, 0.4975, 0.5668], ["C", 0.9971, 0.8301, 0.5682], ["C", 0.999, 0.3353, 0.5682], ["Si", 0.1671, 0.667, 0.5277], ["Si", 0.3331, 0.0008, 0.5282], ["Si", 0.1668, 0.1678, 0.5275], ["Si", 0.3331, 0.5002, 0.5274], ["Si", 0.5008, 0.8339, 0.5277], ["Si", 0.499, 0.3327, 0.5284], ["Si", 0.6666, 0.6666, 0.5273], ["Si", 0.8335, 0.0002, 0.5277], ["Si", 0.6668, 0.1668, 0.5265], ["Si", 0.8333, 0.4994, 0.5273], ["Si", 0.9993, 0.8323, 0.5279], ["Si", 0.9997, 0.3338, 0.5278], ["C", 0.1667, 0.5, 0.5144], ["C", 0.3333, 0.8333, 0.5144], ["C", 0.1667, 1.0, 0.5144], ["C", 0.3333, 0.3333, 0.5144], ["C", 0.5, 0.6667, 0.5144], ["C", 0.5, 0.1667, 0.5144], ["C", 0.6667, 0.5, 0.5144], ["C", 0.8333, 0.8333, 0.5144], ["C", 0.6667, 1.0, 0.5144], ["C", 0.8333, 0.3333, 0.5144], ["C", 0.0, 0.6667, 0.5144], ["C", 0.0, 0.1667, 0.5144], ["Si", 0.1667, 0.5, 0.4742], ["Si", 0.3333, 0.8333, 0.4742], ["Si", 0.1667, 1.0, 0.4742], ["Si", 0.3333, 0.3333, 0.4742], ["Si", 0.5, 0.6667, 0.4742], ["Si", 0.5, 0.1667, 0.4742], ["Si", 0.6667, 0.5, 0.4742], ["Si", 0.8333, 0.8333, 0.4742], ["Si", 0.6667, 1.0, 0.4742], ["Si", 0.8333, 0.3333, 0.4742], ["Si", 0.0, 0.6667, 0.4742], ["Si", 0.0, 0.1667, 0.4742], ["C", 0.1667, 0.6667, 0.4609], ["C", 0.3333, 0.0, 0.4609], ["C", 0.1667, 0.1667, 0.4609], ["C", 0.3333, 0.5, 0.4609], ["C", 0.5, 0.8333, 0.4609], ["C", 0.5, 0.3333, 0.4609], ["C", 0.6667, 0.6667, 0.4609], ["C", 0.8333, 0.0, 0.4609], ["C", 0.6667, 0.1667, 0.4609], ["C", 0.8333, 0.5, 0.4609], ["C", 0.0, 0.8333, 0.4609], ["C", 0.0, 0.3333, 0.4609], ["Si", 0.1667, 0.6667, 0.4208], ["Si", 0.3333, 0.0, 0.4208], ["Si", 0.1667, 0.1667, 0.4208], ["Si", 0.3333, 0.5, 0.4208], ["Si", 0.5, 0.8333, 0.4208], ["Si", 0.5, 0.3333, 0.4208], ["Si", 0.6667, 0.6667, 0.4208], ["Si", 0.8333, 0.0, 0.4208], ["Si", 0.6667, 0.1667, 0.4208], ["Si", 0.8333, 0.5, 0.4208], ["Si", 0.0, 0.8333, 0.4208], ["Si", 0.0, 0.3333, 0.4208], ["C", 1.0, 0.5, 0.4076], ["C", 0.1667, 0.8333, 0.4076], ["C", 0.0, 0.0, 0.4076], ["C", 0.1667, 0.3333, 0.4076], ["C", 0.3333, 0.6667, 0.4076], ["C", 0.3333, 0.1667, 0.4076], ["C", 0.5, 0.5, 0.4076], ["C", 0.6667, 0.8333, 0.4076], ["C", 0.5, 1.0, 0.4076], ["C", 0.6667, 0.3333, 0.4076], ["C", 0.8333, 0.6667, 0.4076], ["C", 0.8333, 0.1667, 0.4076], ["Si", 1.0, 0.5, 0.3675], ["Si", 0.1667, 0.8333, 0.3675], ["Si", 0.0, 0.0, 0.3675], ["Si", 0.1667, 0.3333, 0.3675], ["Si", 0.3333, 0.6667, 0.3675], ["Si", 0.3333, 0.1667, 0.3675], ["Si", 0.5, 0.5, 0.3675], ["Si", 0.6667, 0.8333, 0.3675], ["Si", 0.5, 1.0, 0.3675], ["Si", 0.6667, 0.3333, 0.3675], ["Si", 0.8333, 0.6667, 0.3675], ["Si", 0.8333, 0.1667, 0.3675], ["C", 0.1667, 0.6667, 0.3541], ["C", 0.3333, 0.0, 0.3541], ["C", 0.1667, 0.1667, 0.3541], ["C", 0.3333, 0.5, 0.3541], ["C", 0.5, 0.8333, 0.3541], ["C", 0.5, 0.3333, 0.3541], ["C", 0.6667, 0.6667, 0.3541], ["C", 0.8333, 0.0, 0.3541], ["C", 0.6667, 0.1667, 0.3541], ["C", 0.8333, 0.5, 0.3541], ["C", 0.0, 0.8333, 0.3541], ["C", 0.0, 0.3333, 0.3541], ["H", 0.1667, 0.6667, 0.3314], ["H", 0.3333, 0.0, 0.3314], ["H", 0.1667, 0.1667, 0.3314], ["H", 0.3333, 0.5, 0.3314], ["H", 0.5, 0.8333, 0.3314], ["H", 0.5, 0.3333, 0.3314], ["H", 0.6667, 0.6667, 0.3314], ["H", 0.8333, 0.0, 0.3314], ["H", 0.6667, 0.1667, 0.3314], ["H", 0.8333, 0.5, 0.3314], ["H", 0.0, 0.8333, 0.3314], ["H", 0.0, 0.3333, 0.3314], ["Si", 0.0006, 0.5003, 0.0001], ["Si", 0.1656, 0.8365, 0.9999], ["Si", 0.9988, 0.0024, 0.0003], ["Si", 0.1603, 0.3391, 0.9997], ["Si", 0.3367, 0.6698, 0.0008], ["Si", 0.3346, 0.1767, 0.9991], ["Si", 0.4975, 0.4963, 0.0008], ["Si", 0.66, 0.831, 0.0005], ["Si", 0.5002, 0.005, 0.0001], ["Si", 0.6668, 0.3334, 0.0006], ["Si", 0.8343, 0.67, 1.0], ["Si", 0.8264, 0.169, 0.999], ["C", 0.1681, 0.6694, 0.0125], ["C", 0.3321, 0.0053, 0.0119], ["C", 0.1651, 0.1722, 0.0123], ["C", 0.3317, 0.5008, 0.0134], ["C", 0.4985, 0.8372, 0.0141], ["C", 0.501, 0.3344, 0.0143], ["C", 0.6647, 0.666, 0.0128], ["C", 0.8293, 0.0008, 0.0118], ["C", 0.6645, 0.1675, 0.0144], ["C", 0.8345, 0.5029, 0.0126], ["C", 0.9997, 0.8359, 0.0141], ["C", 0.9943, 0.3323, 0.0138], ["Si", 0.1669, 0.6672, 0.0531], ["Si", 0.3332, 0.0014, 0.0528], ["Si", 0.1665, 0.1679, 0.0529], ["Si", 0.3328, 0.4998, 0.0534], ["Si", 0.4998, 0.8343, 0.0537], ["Si", 0.5001, 0.3331, 0.0537], ["Si", 0.6664, 0.6664, 0.0532], ["Si", 0.8325, 0.0003, 0.0528], ["Si", 0.6665, 0.1667, 0.0537], ["Si", 0.8336, 0.5005, 0.0531], ["Si", 1.0, 0.8337, 0.0536], ["Si", 0.9986, 0.3327, 0.0535], ["C", 0.1667, 0.5, 0.0666], ["C", 0.3333, 0.8333, 0.0666], ["C", 0.1667, 1.0, 0.0666], ["C", 0.3333, 0.3333, 0.0666], ["C", 0.5, 0.6667, 0.0666], ["C", 0.5, 0.1667, 0.0666], ["C", 0.6667, 0.5, 0.0666], ["C", 0.8333, 0.8333, 0.0666], ["C", 0.6667, 1.0, 0.0666], ["C", 0.8333, 0.3333, 0.0666], ["C", 0.0, 0.6667, 0.0666], ["C", 0.0, 0.1667, 0.0666], ["Si", 0.1667, 0.5, 0.1068], ["Si", 0.3333, 0.8333, 0.1068], ["Si", 0.1667, 1.0, 0.1068], ["Si", 0.3333, 0.3333, 0.1068], ["Si", 0.5, 0.6667, 0.1068], ["Si", 0.5, 0.1667, 0.1068], ["Si", 0.6667, 0.5, 0.1068], ["Si", 0.8333, 0.8333, 0.1068], ["Si", 0.6667, 1.0, 0.1068], ["Si", 0.8333, 0.3333, 0.1068], ["Si", 0.0, 0.6667, 0.1068], ["Si", 0.0, 0.1667, 0.1068], ["C", 0.1667, 0.6667, 0.1201], ["C", 0.3333, 0.0, 0.1201], ["C", 0.1667, 0.1667, 0.1201], ["C", 0.3333, 0.5, 0.1201], ["C", 0.5, 0.8333, 0.1201], ["C", 0.5, 0.3333, 0.1201], ["C", 0.6667, 0.6667, 0.1201], ["C", 0.8333, 0.0, 0.1201], ["C", 0.6667, 0.1667, 0.1201], ["C", 0.8333, 0.5, 0.1201], ["C", 0.0, 0.8333, 0.1201], ["C", 0.0, 0.3333, 0.1201], ["Si", 0.1667, 0.6667, 0.1602], ["Si", 0.3333, 0.0, 0.1602], ["Si", 0.1667, 0.1667, 0.1602], ["Si", 0.3333, 0.5, 0.1602], ["Si", 0.5, 0.8333, 0.1602], ["Si", 0.5, 0.3333, 0.1602], ["Si", 0.6667, 0.6667, 0.1602], ["Si", 0.8333, 0.0, 0.1602], ["Si", 0.6667, 0.1667, 0.1602], ["Si", 0.8333, 0.5, 0.1602], ["Si", 0.0, 0.8333, 0.1602], ["Si", 0.0, 0.3333, 0.1602], ["C", 1.0, 0.5, 0.1734], ["C", 0.1667, 0.8333, 0.1734], ["C", 0.0, 0.0, 0.1734], ["C", 0.1667, 0.3333, 0.1734], ["C", 0.3333, 0.6667, 0.1734], ["C", 0.3333, 0.1667, 0.1734], ["C", 0.5, 0.5, 0.1734], ["C", 0.6667, 0.8333, 0.1734], ["C", 0.5, 1.0, 0.1734], ["C", 0.6667, 0.3333, 0.1734], ["C", 0.8333, 0.6667, 0.1734], ["C", 0.8333, 0.1667, 0.1734], ["Si", 1.0, 0.5, 0.2135], ["Si", 0.1667, 0.8333, 0.2135], ["Si", 0.0, 0.0, 0.2135], ["Si", 0.1667, 0.3333, 0.2135], ["Si", 0.3333, 0.6667, 0.2135], ["Si", 0.3333, 0.1667, 0.2135], ["Si", 0.5, 0.5, 0.2135], ["Si", 0.6667, 0.8333, 0.2135], ["Si", 0.5, 1.0, 0.2135], ["Si", 0.6667, 0.3333, 0.2135], ["Si", 0.8333, 0.6667, 0.2135], ["Si", 0.8333, 0.1667, 0.2135], ["C", 0.1667, 0.6667, 0.2269], ["C", 0.3333, 0.0, 0.2269], ["C", 0.1667, 0.1667, 0.2269], ["C", 0.3333, 0.5, 0.2269], ["C", 0.5, 0.8333, 0.2269], ["C", 0.5, 0.3333, 0.2269], ["C", 0.6667, 0.6667, 0.2269], ["C", 0.8333, 0.0, 0.2269], ["C", 0.6667, 0.1667, 0.2269], ["C", 0.8333, 0.5, 0.2269], ["C", 0.0, 0.8333, 0.2269], ["C", 0.0, 0.3333, 0.2269], ["H", 0.1667, 0.6667, 0.2496], ["H", 0.3333, 0.0, 0.2496], ["H", 0.1667, 0.1667, 0.2496], ["H", 0.3333, 0.5, 0.2496], ["H", 0.5, 0.8333, 0.2496], ["H", 0.5, 0.3333, 0.2496], ["H", 0.6667, 0.6667, 0.2496], ["H", 0.8333, 0.0, 0.2496], ["H", 0.6667, 0.1667, 0.2496], ["H", 0.8333, 0.5, 0.2496], ["H", 0.0, 0.8333, 0.2496], ["H", 0.0, 0.3333, 0.2496], ["B", 0.6695, 0.1685, 0.6173], ["O", 0.1865, 0.7735, 0.7211], ["Ge", 0.0017, 0.8412, 0.9513], ["O", 0.6039, 0.4272, 0.6591], ["Ge", 0.4582, 0.6296, 0.6356], ["O", 0.5626, 0.0355, 0.7298], ["O", 0.6892, 0.9309, 0.7125], ["O", 0.2966, 0.426, 0.8828], ["O", 0.8982, 0.3198, 0.8862], ["O", 0.5996, 0.5682, 0.866], ["O", 0.6704, 0.0177, 0.8244], ["O", 0.0217, 0.0116, 0.6146], ["B", 0.7946, 0.26, 0.8656], ["O", 0.3616, 0.6781, 0.9658], ["O", 0.5113, 0.5778, 0.8206], ["B", 0.9832, 0.4358, 0.9028], ["B", 0.78, 0.5871, 0.7908], ["B", 0.4734, 0.6341, 0.7979], ["O", 0.8907, 0.4965, 0.66], ["B", 0.5827, 0.2414, 0.8905], ["O", 0.3485, 0.6747, 0.6155], ["O", 0.4586, 0.5728, 0.7717], ["O", 0.6786, 0.0417, 0.9174], ["O", 0.053, 0.5839, 0.8341], ["O", 0.65, 0.1975, 0.8714], ["B", 0.3973, 0.3459, 0.9517], ["O", 0.4886, 0.1685, 0.6614], ["B", 0.0994, 0.1441, 0.8722], ["O", 0.2119, 0.5997, 0.7499], ["O", 0.6662, 0.3215, 0.9664], ["O", 0.2377, 0.9283, 0.8774], ["O", 0.7602, 0.4507, 0.7956], ["B", 0.1889, 0.8116, 0.6431], ["B", 0.6964, 0.042, 0.7296], ["O", 0.5106, 0.0135, 0.9652], ["O", 0.1526, 0.5102, 0.7962], ["B", 0.7733, 0.3457, 0.7817], ["O", 0.488, 0.2998, 0.7011], ["O", 0.8102, 0.1756, 0.9642], ["O", 0.1206, 0.7083, 0.7805], ["B", 0.3206, 0.4598, 0.6873], ["O", 0.8206, 0.7287, 0.6639], ["O", 0.2092, 0.4966, 0.8442], ["O", 0.2814, 0.1583, 0.6174], ["B", 0.2538, 0.696, 0.7285], ["O", 0.5547, 0.7584, 0.8558], ["O", 0.1234, 0.1408, 0.6565], ["B", 0.0611, 0.7666, 0.7249], ["O", 0.8834, 0.7041, 0.8057], ["O", 0.573, 0.2151, 0.9187], ["O", 0.5335, 0.4449, 0.7409], ["B", 0.5521, 0.6332, 0.8475], ["O", 0.1471, 0.3599, 0.9651], ["B", 0.9911, 0.1078, 0.6688], ["O", 0.6258, 0.8075, 0.9659], ["O", 0.7191, 0.2108, 0.7934], ["B", 0.1704, 0.4169, 0.6412], ["O", 0.0052, 0.524, 0.6147], ["B", 0.1455, 0.1022, 0.6298], ["Ge", 0.0555, 0.8826, 0.8815], ["B", 0.5608, 0.5425, 0.7619], ["O", 0.016, 0.492, 0.9656], ["O", 0.9889, 0.8506, 0.9158], ["O", 0.6946, 0.6133, 0.7739], ["O", 0.7557, 0.4857, 0.8835], ["B", 0.054, 0.3153, 0.7035], ["O", 0.3715, 0.3651, 0.9245], ["O", 0.9933, 0.5682, 0.8987], ["B", 0.7373, 0.1622, 0.8187], ["O", 0.6717, 0.2989, 0.6141], ["O", 0.9846, 0.183, 0.6913], ["O", 0.798, 0.1665, 0.6145], ["O", 0.137, 0.6813, 0.6548], ["B", 0.2667, 0.9016, 0.8503], ["O", 0.6751, 0.8194, 0.6155], ["B", 0.0244, 0.5362, 0.6455], ["O", 0.0654, 0.4138, 0.9225], ["Ge", 0.5102, 0.8928, 0.7039], ["O", 0.8486, 0.686, 0.9652], ["O", 0.1688, 0.8842, 0.8292], ["O", 0.4516, 0.4998, 0.6978], ["Ge", 0.7787, 0.5583, 0.6493], ["O", 0.1721, 0.3573, 0.6157], ["O", 0.3419, 0.2121, 0.9648], ["B", 0.5287, 0.2983, 0.6736], ["O", 0.4869, 0.9505, 0.6711], ["B", 0.4904, 0.4159, 0.7138], ["O", 0.8179, 0.1473, 0.7419], ["O", 0.2695, 0.942, 0.6574], ["B", 0.6204, 0.4602, 0.875], ["O", 0.8451, 0.3777, 0.7564], ["O", 0.8585, 0.0089, 0.6584], ["O", 0.0673, 0.4284, 0.6538], ["B", 0.4123, 0.0208, 0.6641], ["O", 0.154, 0.8382, 0.965], ["O", 0.4521, 0.7507, 0.8005], ["B", 0.897, 0.5906, 0.8829], ["O", 0.1598, 0.8304, 0.6153], ["O", 0.1818, 0.1789, 0.8966], ["B", 0.1329, 0.5242, 0.8246], ["B", 0.4929, 0.7468, 0.9532], ["O", 0.801, 0.6259, 0.6142], ["O", 0.9845, 0.3671, 0.7198], ["B", 0.593, 0.9094, 0.9189], ["B", 0.8786, 0.2943, 0.7394], ["O", 0.8349, 0.2573, 0.8383], ["Ge", 0.0484, 0.7191, 0.8134], ["O", 0.9991, 0.9922, 0.9657], ["O", 0.5646, 0.7381, 0.6633], ["O", 0.3897, 0.8972, 0.8458], ["Ge", 0.5146, 0.8579, 0.8313], ["O", 0.4827, 0.4743, 0.9663], ["O", 0.4983, 0.7753, 0.9236], ["O", 0.4981, 0.5174, 0.6153], ["O", 0.5388, 0.0387, 0.6144], ["O", 0.9382, 0.7122, 0.8671], ["B", 0.2842, 0.3217, 0.9017], ["B", 0.2031, 0.3895, 0.8604], ["Ge", 0.7482, 0.8306, 0.651], ["O", 0.9483, 0.7691, 0.7264], ["O", 0.1063, 0.2476, 0.8543], ["O", 0.3723, 0.7208, 0.713], ["O", 0.0126, 0.0026, 0.8652], ["B", 0.0759, 0.4219, 0.9512], ["B", 0.159, 0.6055, 0.7757], ["O", 0.2017, 0.3971, 0.7029], ["Ge", 0.6516, 0.1679, 0.9471], ["O", 0.3097, 0.4814, 0.6571], ["O", 0.5171, 0.3179, 0.8792]]}, "structure_after_r2scan": {"lattice_angstrom": [[9.228, 5.328, 0.0], [-9.228, 5.328, 0.0], [0.0, 0.0, 47.168]], "sites_fractional": [["Si", 0.0014, 0.5026, 0.5816], ["Si", 0.1662, 0.8307, 0.5816], ["Si", 0.0035, 0.0002, 0.58], ["Si", 0.1667, 0.3373, 0.581], ["Si", 0.3365, 0.6682, 0.5806], ["Si", 0.3249, 0.1642, 0.5828], ["Si", 0.5009, 0.5027, 0.5807], ["Si", 0.6724, 0.8328, 0.5808], ["Si", 0.5033, 0.0036, 0.5802], ["Si", 0.6683, 0.3304, 0.5799], ["Si", 0.8294, 0.6583, 0.5808], ["Si", 0.8318, 0.1669, 0.5801], ["C", 0.1697, 0.6674, 0.5678], ["C", 0.3326, 0.0007, 0.5689], ["C", 0.1663, 0.1701, 0.5673], ["C", 0.3338, 0.5008, 0.5675], ["C", 0.5039, 0.8351, 0.5684], ["C", 0.4979, 0.3317, 0.5699], ["C", 0.6675, 0.6659, 0.567], ["C", 0.8361, 0.0008, 0.5682], ["C", 0.667, 0.166, 0.5651], ["C", 0.8336, 0.4972, 0.5671], ["C", 0.9984, 0.8296, 0.5683], ["C", 0.9998, 0.3341, 0.5683], ["Si", 0.1673, 0.6668, 0.5278], ["Si", 0.3332, 0.0004, 0.5282], ["Si", 0.1668, 0.1677, 0.5276], ["Si", 0.3331, 0.5, 0.5276], ["Si", 0.5007, 0.8337, 0.5278], ["Si", 0.4991, 0.3326, 0.5283], ["Si", 0.6668, 0.6665, 0.5274], ["Si", 0.8337, 0.0001, 0.5277], ["Si", 0.6668, 0.1667, 0.5266], ["Si", 0.8335, 0.4992, 0.5275], ["Si", 0.9994, 0.8321, 0.528], ["Si", 0.9997, 0.3334, 0.5279], ["C", 0.1667, 0.5, 0.5144], ["C", 0.3333, 0.8333, 0.5144], ["C", 0.1667, 1.0, 0.5144], ["C", 0.3333, 0.3333, 0.5144], ["C", 0.5, 0.6667, 0.5144], ["C", 0.5, 0.1667, 0.5144], ["C", 0.6667, 0.5, 0.5144], ["C", 0.8333, 0.8333, 0.5144], ["C", 0.6667, 1.0, 0.5144], ["C", 0.8333, 0.3333, 0.5144], ["C", 0.0, 0.6667, 0.5144], ["C", 0.0, 0.1667, 0.5144], ["Si", 0.1667, 0.5, 0.4742], ["Si", 0.3333, 0.8333, 0.4742], ["Si", 0.1667, 1.0, 0.4742], ["Si", 0.3333, 0.3333, 0.4742], ["Si", 0.5, 0.6667, 0.4742], ["Si", 0.5, 0.1667, 0.4742], ["Si", 0.6667, 0.5, 0.4742], ["Si", 0.8333, 0.8333, 0.4742], ["Si", 0.6667, 1.0, 0.4742], ["Si", 0.8333, 0.3333, 0.4742], ["Si", 0.0, 0.6667, 0.4742], ["Si", 0.0, 0.1667, 0.4742], ["C", 0.1667, 0.6667, 0.4609], ["C", 0.3333, 0.0, 0.4609], ["C", 0.1667, 0.1667, 0.4609], ["C", 0.3333, 0.5, 0.4609], ["C", 0.5, 0.8333, 0.4609], ["C", 0.5, 0.3333, 0.4609], ["C", 0.6667, 0.6667, 0.4609], ["C", 0.8333, 0.0, 0.4609], ["C", 0.6667, 0.1667, 0.4609], ["C", 0.8333, 0.5, 0.4609], ["C", 0.0, 0.8333, 0.4609], ["C", 0.0, 0.3333, 0.4609], ["Si", 0.1667, 0.6667, 0.4208], ["Si", 0.3333, 0.0, 0.4208], ["Si", 0.1667, 0.1667, 0.4208], ["Si", 0.3333, 0.5, 0.4208], ["Si", 0.5, 0.8333, 0.4208], ["Si", 0.5, 0.3333, 0.4208], ["Si", 0.6667, 0.6667, 0.4208], ["Si", 0.8333, 0.0, 0.4208], ["Si", 0.6667, 0.1667, 0.4208], ["Si", 0.8333, 0.5, 0.4208], ["Si", 0.0, 0.8333, 0.4208], ["Si", 0.0, 0.3333, 0.4208], ["C", 1.0, 0.5, 0.4076], ["C", 0.1667, 0.8333, 0.4076], ["C", 0.0, 0.0, 0.4076], ["C", 0.1667, 0.3333, 0.4076], ["C", 0.3333, 0.6667, 0.4076], ["C", 0.3333, 0.1667, 0.4076], ["C", 0.5, 0.5, 0.4076], ["C", 0.6667, 0.8333, 0.4076], ["C", 0.5, 1.0, 0.4076], ["C", 0.6667, 0.3333, 0.4076], ["C", 0.8333, 0.6667, 0.4076], ["C", 0.8333, 0.1667, 0.4076], ["Si", 1.0, 0.5, 0.3675], ["Si", 0.1667, 0.8333, 0.3675], ["Si", 0.0, 0.0, 0.3675], ["Si", 0.1667, 0.3333, 0.3675], ["Si", 0.3333, 0.6667, 0.3675], ["Si", 0.3333, 0.1667, 0.3675], ["Si", 0.5, 0.5, 0.3675], ["Si", 0.6667, 0.8333, 0.3675], ["Si", 0.5, 1.0, 0.3675], ["Si", 0.6667, 0.3333, 0.3675], ["Si", 0.8333, 0.6667, 0.3675], ["Si", 0.8333, 0.1667, 0.3675], ["C", 0.1667, 0.6667, 0.3541], ["C", 0.3333, 0.0, 0.3541], ["C", 0.1667, 0.1667, 0.3541], ["C", 0.3333, 0.5, 0.3541], ["C", 0.5, 0.8333, 0.3541], ["C", 0.5, 0.3333, 0.3541], ["C", 0.6667, 0.6667, 0.3541], ["C", 0.8333, 0.0, 0.3541], ["C", 0.6667, 0.1667, 0.3541], ["C", 0.8333, 0.5, 0.3541], ["C", 0.0, 0.8333, 0.3541], ["C", 0.0, 0.3333, 0.3541], ["H", 0.1667, 0.6667, 0.3314], ["H", 0.3333, 0.0, 0.3314], ["H", 0.1667, 0.1667, 0.3314], ["H", 0.3333, 0.5, 0.3314], ["H", 0.5, 0.8333, 0.3314], ["H", 0.5, 0.3333, 0.3314], ["H", 0.6667, 0.6667, 0.3314], ["H", 0.8333, 0.0, 0.3314], ["H", 0.6667, 0.1667, 0.3314], ["H", 0.8333, 0.5, 0.3314], ["H", 0.0, 0.8333, 0.3314], ["H", 0.0, 0.3333, 0.3314], ["Si", 0.002, 0.4972, 0.9996], ["Si", 0.1658, 0.8338, 0.9999], ["Si", 0.9991, 0.9994, 1.0], ["Si", 0.162, 0.3355, 0.0005], ["Si", 0.3366, 0.6672, 0.0009], ["Si", 0.3348, 0.1731, 0.9995], ["Si", 0.4971, 0.4935, 0.0008], ["Si", 0.6601, 0.8282, 0.0005], ["Si", 0.5005, 0.0016, 0.0004], ["Si", 0.6665, 0.3304, 0.0005], ["Si", 0.8341, 0.667, 0.9999], ["Si", 0.8281, 0.1666, 0.9995], ["C", 0.168, 0.6669, 0.0124], ["C", 0.3325, 0.0023, 0.012], ["C", 0.1651, 0.1684, 0.0125], ["C", 0.3324, 0.4989, 0.0136], ["C", 0.4988, 0.8346, 0.0142], ["C", 0.5015, 0.3323, 0.0144], ["C", 0.6648, 0.6635, 0.0127], ["C", 0.8301, 0.9982, 0.0117], ["C", 0.665, 0.1652, 0.0145], ["C", 0.835, 0.5001, 0.0122], ["C", 0.9997, 0.8335, 0.014], ["C", 0.9956, 0.3303, 0.014], ["Si", 0.1668, 0.6666, 0.053], ["Si", 0.3333, 0.0008, 0.0529], ["Si", 0.1664, 0.167, 0.053], ["Si", 0.333, 0.4996, 0.0535], ["Si", 0.4999, 0.8339, 0.0537], ["Si", 0.5003, 0.3328, 0.0537], ["Si", 0.6663, 0.6658, 0.0532], ["Si", 0.8325, 0.9998, 0.0528], ["Si", 0.6664, 0.1663, 0.0537], ["Si", 0.8338, 0.4999, 0.0529], ["Si", 1.0, 0.8333, 0.0535], ["Si", 0.9986, 0.3324, 0.0535], ["C", 0.1667, 0.5, 0.0666], ["C", 0.3333, 0.8333, 0.0666], ["C", 0.1667, 1.0, 0.0666], ["C", 0.3333, 0.3333, 0.0666], ["C", 0.5, 0.6667, 0.0666], ["C", 0.5, 0.1667, 0.0666], ["C", 0.6667, 0.5, 0.0666], ["C", 0.8333, 0.8333, 0.0666], ["C", 0.6667, 1.0, 0.0666], ["C", 0.8333, 0.3333, 0.0666], ["C", 0.0, 0.6667, 0.0666], ["C", 0.0, 0.1667, 0.0666], ["Si", 0.1667, 0.5, 0.1068], ["Si", 0.3333, 0.8333, 0.1068], ["Si", 0.1667, 1.0, 0.1068], ["Si", 0.3333, 0.3333, 0.1068], ["Si", 0.5, 0.6667, 0.1068], ["Si", 0.5, 0.1667, 0.1068], ["Si", 0.6667, 0.5, 0.1068], ["Si", 0.8333, 0.8333, 0.1068], ["Si", 0.6667, 1.0, 0.1068], ["Si", 0.8333, 0.3333, 0.1068], ["Si", 0.0, 0.6667, 0.1068], ["Si", 0.0, 0.1667, 0.1068], ["C", 0.1667, 0.6667, 0.1201], ["C", 0.3333, 0.0, 0.1201], ["C", 0.1667, 0.1667, 0.1201], ["C", 0.3333, 0.5, 0.1201], ["C", 0.5, 0.8333, 0.1201], ["C", 0.5, 0.3333, 0.1201], ["C", 0.6667, 0.6667, 0.1201], ["C", 0.8333, 0.0, 0.1201], ["C", 0.6667, 0.1667, 0.1201], ["C", 0.8333, 0.5, 0.1201], ["C", 0.0, 0.8333, 0.1201], ["C", 0.0, 0.3333, 0.1201], ["Si", 0.1667, 0.6667, 0.1602], ["Si", 0.3333, 0.0, 0.1602], ["Si", 0.1667, 0.1667, 0.1602], ["Si", 0.3333, 0.5, 0.1602], ["Si", 0.5, 0.8333, 0.1602], ["Si", 0.5, 0.3333, 0.1602], ["Si", 0.6667, 0.6667, 0.1602], ["Si", 0.8333, 0.0, 0.1602], ["Si", 0.6667, 0.1667, 0.1602], ["Si", 0.8333, 0.5, 0.1602], ["Si", 0.0, 0.8333, 0.1602], ["Si", 0.0, 0.3333, 0.1602], ["C", 1.0, 0.5, 0.1734], ["C", 0.1667, 0.8333, 0.1734], ["C", 0.0, 0.0, 0.1734], ["C", 0.1667, 0.3333, 0.1734], ["C", 0.3333, 0.6667, 0.1734], ["C", 0.3333, 0.1667, 0.1734], ["C", 0.5, 0.5, 0.1734], ["C", 0.6667, 0.8333, 0.1734], ["C", 0.5, 1.0, 0.1734], ["C", 0.6667, 0.3333, 0.1734], ["C", 0.8333, 0.6667, 0.1734], ["C", 0.8333, 0.1667, 0.1734], ["Si", 1.0, 0.5, 0.2135], ["Si", 0.1667, 0.8333, 0.2135], ["Si", 0.0, 0.0, 0.2135], ["Si", 0.1667, 0.3333, 0.2135], ["Si", 0.3333, 0.6667, 0.2135], ["Si", 0.3333, 0.1667, 0.2135], ["Si", 0.5, 0.5, 0.2135], ["Si", 0.6667, 0.8333, 0.2135], ["Si", 0.5, 1.0, 0.2135], ["Si", 0.6667, 0.3333, 0.2135], ["Si", 0.8333, 0.6667, 0.2135], ["Si", 0.8333, 0.1667, 0.2135], ["C", 0.1667, 0.6667, 0.2269], ["C", 0.3333, 0.0, 0.2269], ["C", 0.1667, 0.1667, 0.2269], ["C", 0.3333, 0.5, 0.2269], ["C", 0.5, 0.8333, 0.2269], ["C", 0.5, 0.3333, 0.2269], ["C", 0.6667, 0.6667, 0.2269], ["C", 0.8333, 0.0, 0.2269], ["C", 0.6667, 0.1667, 0.2269], ["C", 0.8333, 0.5, 0.2269], ["C", 0.0, 0.8333, 0.2269], ["C", 0.0, 0.3333, 0.2269], ["H", 0.1667, 0.6667, 0.2496], ["H", 0.3333, 0.0, 0.2496], ["H", 0.1667, 0.1667, 0.2496], ["H", 0.3333, 0.5, 0.2496], ["H", 0.5, 0.8333, 0.2496], ["H", 0.5, 0.3333, 0.2496], ["H", 0.6667, 0.6667, 0.2496], ["H", 0.8333, 0.0, 0.2496], ["H", 0.6667, 0.1667, 0.2496], ["H", 0.8333, 0.5, 0.2496], ["H", 0.0, 0.8333, 0.2496], ["H", 0.0, 0.3333, 0.2496], ["B", 0.6703, 0.1673, 0.6173], ["O", 0.1511, 0.6922, 0.719], ["Ge", 0.0018, 0.8356, 0.9512], ["O", 0.6119, 0.4249, 0.6584], ["Ge", 0.458, 0.6247, 0.6359], ["O", 0.5522, 0.0021, 0.7321], ["O", 0.6941, 0.9183, 0.7133], ["O", 0.3088, 0.4101, 0.8816], ["O", 0.9108, 0.2955, 0.8852], ["O", 0.6297, 0.5692, 0.8726], ["O", 0.6413, 0.991, 0.8164], ["O", 0.022, 0.0098, 0.6146], ["B", 0.8027, 0.2273, 0.8658], ["O", 0.3612, 0.6748, 0.9659], ["O", 0.5203, 0.5497, 0.8282], ["B", 0.9955, 0.4131, 0.9014], ["B", 0.8054, 0.6025, 0.7885], ["B", 0.4742, 0.594, 0.805], ["O", 0.8974, 0.4982, 0.6605], ["B", 0.596, 0.2292, 0.8902], ["O", 0.3486, 0.6704, 0.6159], ["O", 0.456, 0.5248, 0.7796], ["O", 0.6873, 0.0311, 0.9182], ["O", 0.0408, 0.5416, 0.8295], ["O", 0.66, 0.1808, 0.8713], ["B", 0.4009, 0.3389, 0.9518], ["O", 0.4906, 0.1684, 0.6632], ["B", 0.1235, 0.1255, 0.8699], ["O", 0.2517, 0.5851, 0.7499], ["O", 0.6642, 0.314, 0.9663], ["O", 0.2434, 0.8979, 0.8801], ["O", 0.7706, 0.4611, 0.7924], ["B", 0.1983, 0.8084, 0.6429], ["B", 0.6904, 0.019, 0.7322], ["O", 0.5126, 0.0079, 0.9654], ["O", 0.1694, 0.4821, 0.7953], ["B", 0.7887, 0.3486, 0.785], ["O", 0.5292, 0.3142, 0.7034], ["O", 0.8146, 0.1739, 0.9647], ["O", 0.1582, 0.6924, 0.78], ["B", 0.3285, 0.4477, 0.6873], ["O", 0.8217, 0.727, 0.6646], ["O", 0.2069, 0.4739, 0.8446], ["O", 0.2824, 0.1533, 0.6173], ["B", 0.2573, 0.6603, 0.7264], ["O", 0.6017, 0.7628, 0.8574], ["O", 0.1265, 0.1312, 0.6569], ["B", 0.0248, 0.6645, 0.7286], ["O", 0.9259, 0.7145, 0.8014], ["O", 0.5828, 0.2039, 0.9183], ["O", 0.5628, 0.4689, 0.7413], ["B", 0.5809, 0.6261, 0.8528], ["O", 0.1508, 0.3518, 0.9659], ["B", 0.9954, 0.0943, 0.6699], ["O", 0.625, 0.8032, 0.9659], ["O", 0.7145, 0.221, 0.7992], ["B", 0.1725, 0.4101, 0.6416], ["O", 0.0066, 0.5176, 0.615], ["B", 0.147, 0.0976, 0.6295], ["Ge", 0.0637, 0.86, 0.8818], ["B", 0.5747, 0.5412, 0.7656], ["O", 0.0207, 0.4849, 0.9651], ["O", 0.9886, 0.8323, 0.9153], ["O", 0.7075, 0.634, 0.7773], ["O", 0.7752, 0.4658, 0.884], ["B", 0.0657, 0.2868, 0.7075], ["O", 0.3816, 0.3539, 0.924], ["O", 0.0161, 0.5483, 0.8953], ["B", 0.7294, 0.1368, 0.8187], ["O", 0.6744, 0.2985, 0.6142], ["O", 0.9916, 0.1558, 0.6949], ["O", 0.7973, 0.1629, 0.6145], ["O", 0.1446, 0.6771, 0.6543], ["B", 0.2835, 0.8658, 0.8546], ["O", 0.6761, 0.8195, 0.6156], ["B", 0.0293, 0.5327, 0.6455], ["O", 0.0683, 0.3925, 0.9231], ["Ge", 0.5163, 0.878, 0.703], ["O", 0.8483, 0.6823, 0.9652], ["O", 0.2026, 0.8488, 0.8305], ["O", 0.4602, 0.4908, 0.6977], ["Ge", 0.7857, 0.5596, 0.6492], ["O", 0.174, 0.351, 0.6161], ["O", 0.3433, 0.2058, 0.9651], ["B", 0.5467, 0.302, 0.6748], ["O", 0.5099, 0.9612, 0.6721], ["B", 0.5174, 0.4257, 0.7148], ["O", 0.8041, 0.1219, 0.747], ["O", 0.284, 0.9355, 0.6577], ["B", 0.642, 0.451, 0.8774], ["O", 0.8802, 0.3641, 0.7632], ["O", 0.8613, 0.0055, 0.6587], ["O", 0.0711, 0.4239, 0.6544], ["B", 0.4255, 0.0211, 0.6647], ["O", 0.154, 0.8341, 0.9651], ["O", 0.4478, 0.7075, 0.8064], ["B", 0.9159, 0.5704, 0.8814], ["O", 0.1643, 0.8303, 0.6157], ["O", 0.2038, 0.1626, 0.8947], ["B", 0.1344, 0.4925, 0.8228], ["B", 0.4921, 0.7432, 0.9533], ["O", 0.8058, 0.63, 0.6145], ["O", 0.0038, 0.3331, 0.7269], ["B", 0.5965, 0.9004, 0.9186], ["B", 0.8918, 0.2684, 0.7457], ["O", 0.8348, 0.1983, 0.8395], ["Ge", 0.0736, 0.7, 0.8115], ["O", 1.0, 0.9873, 0.9652], ["O", 0.5669, 0.7354, 0.6633], ["O", 0.407, 0.8586, 0.8552], ["Ge", 0.5253, 0.8341, 0.834], ["O", 0.481, 0.4685, 0.9663], ["O", 0.497, 0.7681, 0.9235], ["O", 0.5011, 0.5158, 0.6155], ["O", 0.5381, 0.0389, 0.6145], ["O", 0.9523, 0.6921, 0.866], ["B", 0.3, 0.3068, 0.9005], ["B", 0.2165, 0.3701, 0.859], ["Ge", 0.7504, 0.8283, 0.6504], ["O", 0.9063, 0.6441, 0.7359], ["O", 0.1311, 0.2279, 0.8516], ["O", 0.3717, 0.7045, 0.7082], ["O", 0.0355, 0.9839, 0.8632], ["B", 0.0788, 0.4105, 0.9516], ["B", 0.1904, 0.5848, 0.7753], ["O", 0.2092, 0.378, 0.7027], ["Ge", 0.6554, 0.1611, 0.9479], ["O", 0.3141, 0.4745, 0.6575], ["O", 0.5344, 0.3099, 0.8791]]}, "definitions": "The barrier for holes is the channel's valence edge less the insulator's, and that for electrons is the insulator's conduction edge less the channel's. By our own rule, the glass's valence edge passes over one filled level for every 20 anions, which in oxides usually puts it 0.2 to 0.7 eV under the highest, and with nitrogen can put it further. Its conduction edge passes over up to as many empty levels that are spread over fewer than ten atoms.", "run_times": ["r²SCAN and HSE06 on the channel's crystal (8 atoms): 8 s on 16 vCPUs (Intel Xeon).", "melt, quench and vibrations of the glass with PET-MAD, 6 runs (130 atoms): 2,185 to 4,788 s each on 4 vCPUs (AMD EPYC, Intel Xeon).", "r²SCAN relaxation of the glass in the DFT code, 6 runs (130 atoms): 280 to 979 s each on 16 vCPUs (AMD EPYC, Intel Xeon).", "levels of the glass in the DFT code, once with HSE06 and twice with dielectric-dependent PBE0, 6 runs (130 atoms): 328 to 1,250 s each on 16 vCPUs (AMD EPYC, Intel Xeon).", "melt and quench of the insulator on the channel with PET-MAD, 10 runs (297 atoms): 1,166 to 2,501 s each on 16 vCPUs (AMD EPYC, Intel Xeon).", "r²SCAN relaxation of the stack in the DFT code, 10 runs (393 atoms): 218 to 578 s each on 16 vCPUs (AMD EPYC, Intel Xeon)."]}